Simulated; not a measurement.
{"formula": "C16H14N4O4", "space_group": "P-1", "property": "band gap", "method": {"name": "HSE06, without phonons or spin–orbit coupling, but for the values that name the coupling", "program": "dft", "known_error": ""}, "notes": ["HSE06's band edges were sought on its k-mesh, at points where the ground state's bands lie at or near their edges, and where its own levels pointed to a narrower gap. So a place that symmetry doesn't fix is usually taken from those bands, and is only rough.", "Coordinates of k are in the reciprocal axes of the conventional cell."], "values": {"band_gap_eV": 2.09, "gap_type": "indirect", "valence_top_at": "zone-boundary point k = (0.5, 0.5, 0)", "conduction_bottom_at": "zone-boundary point k = (0, 0, 0.5)", "least_direct_gap_eV": 2.13, "least_direct_gap_at": "near k = (0.41, 0.23, −0.25)", "band_gap_with_spin_orbit_eV": 2.09}, "structure": {"cell": {"a": 6.892, "b": 10.037, "c": 11.114, "alpha": 72.4, "beta": 83.26, "gamma": 69.48}, "sites": [["C", "2i", 0.1109, 0.3007, 0.4192], ["C", "2i", 0.1311, 0.1675, 0.4011], ["C", "2i", 0.1226, 0.657, 0.2408], ["C", "2i", 0.1344, 0.4181, 0.317], ["C", "2i", 0.1764, 0.1494, 0.2796], ["C", "2i", 0.1796, 0.3981, 0.1939], ["C", "2i", 0.1997, 0.2616, 0.1766], ["C", "2i", 0.2005, 0.525, 0.096], ["C", "2i", 0.2875, 0.0364, 0.8698], ["C", "2i", 0.2866, 0.763, 0.8703], ["C", "2i", 0.291, 0.6229, 0.8702], ["C", "2i", 0.3233, 0.8615, 0.7586], ["C", "2i", 0.3346, 0.5814, 0.757], ["C", "2i", 0.3647, 0.821, 0.6467], ["C", "2i", 0.3703, 0.6815, 0.6467], ["C", "2i", 0.3916, 0.3957, 0.6531], ["H", "2i", 0.0708, 0.3216, 0.5107], ["H", "2i", 0.1082, 0.078, 0.4781], ["H", "2i", 0.0995, 0.7629, 0.2571], ["H", "2i", 0.1344, 0.0372, 0.9095], ["H", "2i", 0.2302, 0.2398, 0.0852], ["H", "2i", 0.2513, 0.7921, 0.9578], ["H", "2i", 0.2832, 0.4173, 0.9602], ["H", "2i", 0.2971, 0.1471, 0.8489], ["H", "2i", 0.2786, 0.4644, 0.5786], ["H", "2i", 0.406, 0.9589, 0.9384], ["H", "2i", 0.3929, 0.2819, 0.6784], ["H", "2i", 0.3951, 0.8972, 0.5604], ["H", "2i", 0.4006, 0.6521, 0.5589], ["H", "2i", 0.4535, 0.6012, 0.3785], ["O", "2i", 0.1878, 0.9071, 0.3561], ["O", "2i", 0.2274, -0.0066, 0.1543], ["O", "2i", 0.3224, 0.9994, 0.7532], ["O", "2i", 0.3351, 0.4429, 0.7653], ["N", "2i", 0.1101, 0.5485, 0.34], ["N", "2i", 0.1649, 0.6528, 0.121], ["N", "2i", 0.1987, 0.0078, 0.2618], ["N", "2i", 0.2562, 0.5159, 0.9768]], "relaxed_in": "r²SCAN+rVV10", "starting_structure": "a measured one from the Crystallography Open Database"}, "ground_state": {"method": "r²SCAN+rVV10", "program": "dft", "energy_above_hull_meV_per_atom": 324, "band_gap_eV": 1.36, "magnetic_order": "none"}, "notes_on_the_results": {"notes": ["Spin–orbit coupling doesn't change the gap in r²SCAN on this structure, and so is taken not to change HSE06's.", "The remaining notes are on the crystal's structure and ground state.", "Its volume ends 8% smaller than in the measured structure from which it began. The calculation leaves out thermal and zero-point expansion."]}, "run_times": {"this_property": ["HSE06 single point with band energies (76 atoms, 18 k-points, bands at 7 k-points): 91 s on 32 vCPUs (Intel Xeon).", "r²SCAN single point, 2 runs (76 atoms): 11 s (18 k-points) and 45 s (72 k-points) on 16 vCPUs.", "r²SCAN single point with band energies, 2 runs (76 atoms, 18 k-points): 25 s (bands at 68 k-points) and 27 s (bands at 87 k-points) on 16 vCPUs (AMD EPYC).", "r²SCAN+SOC single point with band energies (76 atoms, 18 k-points, with a search for the band edges over many further k-points): 28 s on 16 vCPUs (AMD EPYC).", "Together these used 85 vCPU-minutes.", "Of these, the runs added for a study of the band edges with spin–orbit coupling (methods run: r²SCAN, r²SCAN+SOC) used 36 vCPU-minutes.", "A calculation may also rest on runs that weren't added for it."]}}